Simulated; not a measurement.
{"material": "amorphous SrTiO₃ on 4H-SiC", "family": "amorphous insulators on GaN and silicon carbide", "design": {"channel": "4H-SiC", "host": "Sr", "guest": "Ti", "share": 0.5, "nitrogen": 0}, "what": "one periodic stack of amorphous SrTiO₃ and 4H-SiC(0001), with two interfaces", "formula": "Sr19Ti19C120H24O69Si120", "method": "Quenched from the melt with the learned potential PET-MAD, and partly relaxed in r²SCAN with the channel's inner planes held. The barriers use this stack's line-up, HSE06 edges for the channel, and dielectric-dependent PBE0 edges for the vibrating glass. The channel is two mirrored halves, whose backs are capped with hydrogen and face each other across a gap.", "check_against_measurements": {"summary": "Barriers for holes were compared with 18 photoemission values from three groups, mostly of simple oxides on GaN. A change of insulator within one group's values was 0.63 eV off, against 1.03 eV for predicting no change, but among the metal oxides alone it was hardly better than predicting no change. Barriers for electrons failed the same check (1.6 eV off, no better than no change), and oxynitrides, the interface's own dipole and the other properties are unchecked.", "properties": {"barrier for holes": {"bar": "missed, with an error in a change of 0.63 eV, where 0.5 was allowed and predicting no change gives 1.03", "least_change_taken_as_resolved": "0.65 eV"}}, "failed": {"barrier for electrons": "an error in a change of 1.63 eV, against a bar of 0.50 and 1.60 for predicting no change"}}, "known_limit": "Against 12 measured cases on GaN and SiC, ten of this method's conduction edges were within about 0.8 eV, as often high as low. MgO's was about 3 eV too low, and that of an oxide of Al and Ti 1.5 eV too high. So a change in the barrier for electrons between insulators was no better than predicting none.", "caveats": ["By our own rule, a cell is partly crystallised if its cations' strongest Bragg peak is over half a perfect crystal's. Glassy ones have 0.15 to 0.4 of it, and some lie between.", "The hybrid's gaps of these glasses can miss those of real films by about 2 eV either way. Silica's is 9.9 eV against a measured 8.9 (Afanas'ev and Stesmans, 2000), and MgO's barriers on GaN are 2.3 eV for holes and 0.1 for electrons, against a measured 1.2 and 2.8 (Supardan and colleagues, 2019)."], "quench_ps": 13.8, "partly_crystallised": false, "strongest_bragg_peak_of_the_cations": 0.211, "barriers_ev": {"electrons": -0.134, "holes": 2.744}, "r2scan_gap_at_one_k_point_ev": 1.909, "largest_force_left_ev_angstrom": 0.088, "structure_from_learned_potential": {"lattice_angstrom": [[9.228, 5.328, 0.0], [-9.228, 5.328, 0.0], [0.0, 0.0, 46.953]], "sites_fractional": [["Si", 0.0008, 0.5039, 0.5832], ["Si", 0.1697, 0.8321, 0.5831], ["Si", 0.0007, 0.006, 0.5846], ["Si", 0.1693, 0.3383, 0.5832], ["Si", 0.3383, 0.6712, 0.5817], ["Si", 0.3326, 0.1611, 0.5854], ["Si", 0.4976, 0.5011, 0.5832], ["Si", 0.668, 0.8358, 0.5827], ["Si", 0.5018, 0.0007, 0.584], ["Si", 0.6673, 0.3356, 0.5859], ["Si", 0.8331, 0.6688, 0.5861], ["Si", 0.8366, 0.168, 0.5836], ["C", 0.1685, 0.6671, 0.5694], ["C", 0.3353, 0.9991, 0.5701], ["C", 0.1698, 0.1699, 0.5711], ["C", 0.3336, 0.5021, 0.5693], ["C", 0.5029, 0.8375, 0.5692], ["C", 0.4986, 0.3322, 0.5717], ["C", 0.667, 0.6672, 0.5706], ["C", 0.8348, 0.0019, 0.5696], ["C", 0.6684, 0.1687, 0.5715], ["C", 0.8328, 0.5021, 0.571], ["C", 0.0017, 0.8362, 0.5719], ["C", 0.0015, 0.3361, 0.5703], ["Si", 0.1667, 0.6667, 0.5297], ["Si", 0.3337, 0.9999, 0.5301], ["Si", 0.1675, 0.1671, 0.5305], ["Si", 0.3332, 0.5, 0.5296], ["Si", 0.5005, 0.8345, 0.5296], ["Si", 0.4997, 0.3328, 0.5309], ["Si", 0.667, 0.6665, 0.5304], ["Si", 0.8336, 0.0003, 0.5299], ["Si", 0.6668, 0.1671, 0.5307], ["Si", 0.8327, 0.5004, 0.5307], ["Si", 0.9999, 0.8337, 0.5309], ["Si", 0.0001, 0.3338, 0.5301], ["C", 0.1667, 0.5, 0.5167], ["C", 0.3333, 0.8333, 0.5167], ["C", 0.1667, 1.0, 0.5167], ["C", 0.3333, 0.3333, 0.5167], ["C", 0.5, 0.6667, 0.5167], ["C", 0.5, 0.1667, 0.5167], ["C", 0.6667, 0.5, 0.5167], ["C", 0.8333, 0.8333, 0.5167], ["C", 0.6667, 1.0, 0.5167], ["C", 0.8333, 0.3333, 0.5167], ["C", 0.0, 0.6667, 0.5167], ["C", 0.0, 0.1667, 0.5167], ["Si", 0.1667, 0.5, 0.4764], ["Si", 0.3333, 0.8333, 0.4764], ["Si", 0.1667, 1.0, 0.4764], ["Si", 0.3333, 0.3333, 0.4764], ["Si", 0.5, 0.6667, 0.4764], ["Si", 0.5, 0.1667, 0.4764], ["Si", 0.6667, 0.5, 0.4764], ["Si", 0.8333, 0.8333, 0.4764], ["Si", 0.6667, 1.0, 0.4764], ["Si", 0.8333, 0.3333, 0.4764], ["Si", 0.0, 0.6667, 0.4764], ["Si", 0.0, 0.1667, 0.4764], ["C", 0.1667, 0.6667, 0.463], ["C", 0.3333, 0.0, 0.463], ["C", 0.1667, 0.1667, 0.463], ["C", 0.3333, 0.5, 0.463], ["C", 0.5, 0.8333, 0.463], ["C", 0.5, 0.3333, 0.463], ["C", 0.6667, 0.6667, 0.463], ["C", 0.8333, 0.0, 0.463], ["C", 0.6667, 0.1667, 0.463], ["C", 0.8333, 0.5, 0.463], ["C", 0.0, 0.8333, 0.463], ["C", 0.0, 0.3333, 0.463], ["Si", 0.1667, 0.6667, 0.4228], ["Si", 0.3333, 0.0, 0.4228], ["Si", 0.1667, 0.1667, 0.4228], ["Si", 0.3333, 0.5, 0.4228], ["Si", 0.5, 0.8333, 0.4228], ["Si", 0.5, 0.3333, 0.4228], ["Si", 0.6667, 0.6667, 0.4228], ["Si", 0.8333, 0.0, 0.4228], ["Si", 0.6667, 0.1667, 0.4228], ["Si", 0.8333, 0.5, 0.4228], ["Si", 0.0, 0.8333, 0.4228], ["Si", 0.0, 0.3333, 0.4228], ["C", 1.0, 0.5, 0.4095], ["C", 0.1667, 0.8333, 0.4095], ["C", 0.0, 0.0, 0.4095], ["C", 0.1667, 0.3333, 0.4095], ["C", 0.3333, 0.6667, 0.4095], ["C", 0.3333, 0.1667, 0.4095], ["C", 0.5, 0.5, 0.4095], ["C", 0.6667, 0.8333, 0.4095], ["C", 0.5, 1.0, 0.4095], ["C", 0.6667, 0.3333, 0.4095], ["C", 0.8333, 0.6667, 0.4095], ["C", 0.8333, 0.1667, 0.4095], ["Si", 1.0, 0.5, 0.3692], ["Si", 0.1667, 0.8333, 0.3692], ["Si", 0.0, 0.0, 0.3692], ["Si", 0.1667, 0.3333, 0.3692], ["Si", 0.3333, 0.6667, 0.3692], ["Si", 0.3333, 0.1667, 0.3692], ["Si", 0.5, 0.5, 0.3692], ["Si", 0.6667, 0.8333, 0.3692], ["Si", 0.5, 1.0, 0.3692], ["Si", 0.6667, 0.3333, 0.3692], ["Si", 0.8333, 0.6667, 0.3692], ["Si", 0.8333, 0.1667, 0.3692], ["C", 0.1667, 0.6667, 0.3557], ["C", 0.3333, 0.0, 0.3557], ["C", 0.1667, 0.1667, 0.3557], ["C", 0.3333, 0.5, 0.3557], ["C", 0.5, 0.8333, 0.3557], ["C", 0.5, 0.3333, 0.3557], ["C", 0.6667, 0.6667, 0.3557], ["C", 0.8333, 0.0, 0.3557], ["C", 0.6667, 0.1667, 0.3557], ["C", 0.8333, 0.5, 0.3557], ["C", 0.0, 0.8333, 0.3557], ["C", 0.0, 0.3333, 0.3557], ["H", 0.1667, 0.6667, 0.3329], ["H", 0.3333, 0.0, 0.3329], ["H", 0.1667, 0.1667, 0.3329], ["H", 0.3333, 0.5, 0.3329], ["H", 0.5, 0.8333, 0.3329], ["H", 0.5, 0.3333, 0.3329], ["H", 0.6667, 0.6667, 0.3329], ["H", 0.8333, 0.0, 0.3329], ["H", 0.6667, 0.1667, 0.3329], ["H", 0.8333, 0.5, 0.3329], ["H", 0.0, 0.8333, 0.3329], ["H", 0.0, 0.3333, 0.3329], ["Si", 0.9945, 0.5046, 0.9989], ["Si", 0.1677, 0.8367, 0.0003], ["Si", 0.9979, 0.9991, 0.0004], ["Si", 0.1676, 0.336, 0.9969], ["Si", 0.3272, 0.6685, 0.9992], ["Si", 0.3293, 0.1688, 0.0018], ["Si", 0.5026, 0.5011, 0.9986], ["Si", 0.6658, 0.8363, 1.0], ["Si", 0.4995, 0.0042, 0.0009], ["Si", 0.6659, 0.3358, 0.0024], ["Si", 0.835, 0.6737, 0.0005], ["Si", 0.8367, 0.1733, 0.9979], ["C", 0.164, 0.6685, 0.0134], ["C", 0.3335, 0.0033, 0.014], ["C", 0.1635, 0.169, 0.013], ["C", 0.3338, 0.5031, 0.0115], ["C", 0.4975, 0.835, 0.0122], ["C", 0.4977, 0.3341, 0.0141], ["C", 0.6662, 0.6703, 0.0133], ["C", 0.832, 0.003, 0.0128], ["C", 0.6679, 0.1684, 0.0135], ["C", 0.8302, 0.504, 0.0138], ["C", 0.002, 0.8359, 0.0141], ["C", 0.0021, 0.3386, 0.012], ["Si", 0.166, 0.6664, 0.0535], ["Si", 0.3334, 0.0005, 0.054], ["Si", 0.1658, 0.1674, 0.0534], ["Si", 0.3329, 0.5004, 0.0526], ["Si", 0.4995, 0.8333, 0.0534], ["Si", 0.4995, 0.3337, 0.054], ["Si", 0.6665, 0.6673, 0.0535], ["Si", 0.8331, 0.0007, 0.0533], ["Si", 0.6673, 0.1668, 0.0537], ["Si", 0.8331, 0.5009, 0.0538], ["Si", 0.0004, 0.8336, 0.0539], ["Si", 0.0008, 0.3343, 0.0526], ["C", 0.1667, 0.5, 0.0669], ["C", 0.3333, 0.8333, 0.0669], ["C", 0.1667, 1.0, 0.0669], ["C", 0.3333, 0.3333, 0.0669], ["C", 0.5, 0.6667, 0.0669], ["C", 0.5, 0.1667, 0.0669], ["C", 0.6667, 0.5, 0.0669], ["C", 0.8333, 0.8333, 0.0669], ["C", 0.6667, 1.0, 0.0669], ["C", 0.8333, 0.3333, 0.0669], ["C", 0.0, 0.6667, 0.0669], ["C", 0.0, 0.1667, 0.0669], ["Si", 0.1667, 0.5, 0.1073], ["Si", 0.3333, 0.8333, 0.1073], ["Si", 0.1667, 1.0, 0.1073], ["Si", 0.3333, 0.3333, 0.1073], ["Si", 0.5, 0.6667, 0.1073], ["Si", 0.5, 0.1667, 0.1073], ["Si", 0.6667, 0.5, 0.1073], ["Si", 0.8333, 0.8333, 0.1073], ["Si", 0.6667, 1.0, 0.1073], ["Si", 0.8333, 0.3333, 0.1073], ["Si", 0.0, 0.6667, 0.1073], ["Si", 0.0, 0.1667, 0.1073], ["C", 0.1667, 0.6667, 0.1207], ["C", 0.3333, 0.0, 0.1207], ["C", 0.1667, 0.1667, 0.1207], ["C", 0.3333, 0.5, 0.1207], ["C", 0.5, 0.8333, 0.1207], ["C", 0.5, 0.3333, 0.1207], ["C", 0.6667, 0.6667, 0.1207], ["C", 0.8333, 0.0, 0.1207], ["C", 0.6667, 0.1667, 0.1207], ["C", 0.8333, 0.5, 0.1207], ["C", 0.0, 0.8333, 0.1207], ["C", 0.0, 0.3333, 0.1207], ["Si", 0.1667, 0.6667, 0.1609], ["Si", 0.3333, 0.0, 0.1609], ["Si", 0.1667, 0.1667, 0.1609], ["Si", 0.3333, 0.5, 0.1609], ["Si", 0.5, 0.8333, 0.1609], ["Si", 0.5, 0.3333, 0.1609], ["Si", 0.6667, 0.6667, 0.1609], ["Si", 0.8333, 0.0, 0.1609], ["Si", 0.6667, 0.1667, 0.1609], ["Si", 0.8333, 0.5, 0.1609], ["Si", 0.0, 0.8333, 0.1609], ["Si", 0.0, 0.3333, 0.1609], ["C", 1.0, 0.5, 0.1742], ["C", 0.1667, 0.8333, 0.1742], ["C", 0.0, 0.0, 0.1742], ["C", 0.1667, 0.3333, 0.1742], ["C", 0.3333, 0.6667, 0.1742], ["C", 0.3333, 0.1667, 0.1742], ["C", 0.5, 0.5, 0.1742], ["C", 0.6667, 0.8333, 0.1742], ["C", 0.5, 1.0, 0.1742], ["C", 0.6667, 0.3333, 0.1742], ["C", 0.8333, 0.6667, 0.1742], ["C", 0.8333, 0.1667, 0.1742], ["Si", 1.0, 0.5, 0.2145], ["Si", 0.1667, 0.8333, 0.2145], ["Si", 0.0, 0.0, 0.2145], ["Si", 0.1667, 0.3333, 0.2145], ["Si", 0.3333, 0.6667, 0.2145], ["Si", 0.3333, 0.1667, 0.2145], ["Si", 0.5, 0.5, 0.2145], ["Si", 0.6667, 0.8333, 0.2145], ["Si", 0.5, 1.0, 0.2145], ["Si", 0.6667, 0.3333, 0.2145], ["Si", 0.8333, 0.6667, 0.2145], ["Si", 0.8333, 0.1667, 0.2145], ["C", 0.1667, 0.6667, 0.2279], ["C", 0.3333, 0.0, 0.2279], ["C", 0.1667, 0.1667, 0.2279], ["C", 0.3333, 0.5, 0.2279], ["C", 0.5, 0.8333, 0.2279], ["C", 0.5, 0.3333, 0.2279], ["C", 0.6667, 0.6667, 0.2279], ["C", 0.8333, 0.0, 0.2279], ["C", 0.6667, 0.1667, 0.2279], ["C", 0.8333, 0.5, 0.2279], ["C", 0.0, 0.8333, 0.2279], ["C", 0.0, 0.3333, 0.2279], ["H", 0.1667, 0.6667, 0.2507], ["H", 0.3333, 0.0, 0.2507], ["H", 0.1667, 0.1667, 0.2507], ["H", 0.3333, 0.5, 0.2507], ["H", 0.5, 0.8333, 0.2507], ["H", 0.5, 0.3333, 0.2507], ["H", 0.6667, 0.6667, 0.2507], ["H", 0.8333, 0.0, 0.2507], ["H", 0.6667, 0.1667, 0.2507], ["H", 0.8333, 0.5, 0.2507], ["H", 0.0, 0.8333, 0.2507], ["H", 0.0, 0.3333, 0.2507], ["Sr", 0.9711, 0.5283, 0.7813], ["Ti", 0.0171, 0.2061, 0.6417], ["O", 0.2033, 0.574, 0.6602], ["O", 0.1825, 0.8203, 0.6181], ["O", 0.6289, 0.6412, 0.8414], ["Sr", 0.6438, 0.497, 0.6524], ["O", 0.5161, 0.4966, 0.9646], ["O", 0.1863, 0.8464, 0.9657], ["O", 0.1914, 0.7339, 0.7976], ["Sr", 0.7156, 0.2091, 0.6565], ["O", 0.6556, 0.3254, 0.967], ["O", 0.3786, 0.1215, 0.6751], ["O", 0.9312, 0.5738, 0.6726], ["Ti", 0.1077, 0.7674, 0.8878], ["Ti", 0.5515, 0.8592, 0.6458], ["O", 0.828, 0.6725, 0.6205], ["O", 0.4996, 0.679, 0.6639], ["O", 0.7221, 0.0868, 0.8713], ["O", 0.73, 0.2421, 0.7681], ["O", 0.8898, 0.6027, 0.7373], ["O", 0.9312, 0.7242, 0.8771], ["O", 0.498, 0.9931, 0.6198], ["O", 0.6652, 0.3369, 0.6203], ["Sr", 0.1157, 0.9057, 0.8146], ["O", 0.4342, 0.8489, 0.9149], ["O", 0.1741, 0.3315, 0.9622], ["O", 0.9763, 0.5148, 0.9653], ["O", 0.0102, 0.5232, 0.6179], ["Ti", 0.8835, 0.2373, 0.7524], ["Sr", 0.7771, 0.5113, 0.9313], ["Ti", 0.4947, 0.5986, 0.8154], ["Ti", 0.8162, 0.8339, 0.943], ["O", 0.4951, 0.0148, 0.9648], ["Sr", 0.461, 0.6202, 0.9323], ["O", 0.2258, 0.6902, 0.7158], ["Ti", 0.2715, 0.2102, 0.6827], ["O", 0.9343, 0.8649, 0.7669], ["O", 0.6637, 0.844, 0.6171], ["Sr", 0.1874, 0.4531, 0.7041], ["O", 0.4763, 0.9015, 0.8272], ["Sr", 0.6867, 0.1205, 0.814], ["O", 0.213, 0.9264, 0.9091], ["Sr", 0.1164, 0.1244, 0.7558], ["O", 0.6086, 0.7189, 0.7866], ["O", 0.3221, 0.5848, 0.8293], ["Sr", 0.7585, 0.4943, 0.8493], ["O", 0.3577, 0.6784, 0.6163], ["Sr", 0.4533, 0.0356, 0.8735], ["O", 0.5505, 0.2378, 0.8337], ["Sr", 0.4993, 0.1979, 0.7381], ["Ti", 0.3028, 0.7491, 0.8266], ["O", 0.031, 0.2951, 0.7784], ["O", 0.4566, 0.9707, 0.7233], ["O", 0.4156, 0.4096, 0.8056], ["O", 0.1589, 0.8418, 0.6675], ["Sr", 0.0297, 0.3904, 0.9325], ["Ti", 0.8707, 0.4824, 0.7072], ["Ti", 0.4929, 0.179, 0.9507], ["Ti", 0.2759, 0.7962, 0.9372], ["O", 0.4107, 0.892, 0.6672], ["O", 0.1417, 0.9147, 0.723], ["Sr", 0.1358, 0.3207, 0.8299], ["Ti", 0.3529, 0.5395, 0.6423], ["O", 0.8414, 0.6956, 0.9658], ["O", 0.171, 0.3508, 0.6189], ["O", 0.854, 0.1761, 0.6184], ["O", 0.8286, 0.7989, 0.7062], ["O", 0.9887, 0.9823, 0.966], ["O", 0.2853, 0.2577, 0.7197], ["Ti", 0.8762, 0.2757, 0.871], ["O", 0.1345, 0.6508, 0.9138], ["O", 0.3296, 0.1676, 0.9659], ["O", 0.8975, 0.3492, 0.8346], ["O", 0.7047, 0.6965, 0.9164], ["O", 0.8841, 0.9278, 0.8211], ["O", 0.0451, 0.2876, 0.8816], ["Ti", 0.3952, 0.2304, 0.815], ["O", 0.6665, 0.8381, 0.9637], ["Ti", 0.3247, 0.9785, 0.6448], ["O", 0.8385, 0.1811, 0.9636], ["Sr", 0.9308, 0.8611, 0.6571], ["O", 0.862, 0.6525, 0.8073], ["O", 0.9727, 0.2896, 0.6683], ["Ti", 0.9506, 0.7967, 0.731], ["O", 0.0865, 0.1176, 0.6703], ["O", 0.8836, 0.9796, 0.9166], ["O", 0.8573, 0.0731, 0.7388], ["O", 0.9557, 0.3908, 0.726], ["Sr", 0.7925, 0.8628, 0.8709], ["Sr", 0.6422, 0.8837, 0.7161], ["O", 0.3381, 0.393, 0.6681], ["Ti", 0.8016, 0.7788, 0.7972], ["O", 0.3241, 0.1245, 0.6196], ["Sr", 0.6848, 0.0394, 0.927], ["O", 0.6965, 0.9736, 0.668], ["O", 0.2175, 0.8108, 0.8547], ["O", 0.3271, 0.1217, 0.7832], ["O", 0.9976, 0.0289, 0.6187], ["O", 0.5214, 0.2027, 0.9145], ["O", 0.8383, 0.386, 0.8945], ["Sr", 0.1435, 0.1218, 0.9292], ["O", 0.4779, 0.5025, 0.6179], ["Ti", 0.0956, 0.6477, 0.6476], ["Ti", 0.2871, 0.8645, 0.7045], ["O", 0.2379, 0.1505, 0.8372], ["O", 0.6881, 0.3592, 0.6995], ["O", 0.3186, 0.6811, 0.9637]]}, "structure_after_r2scan": {"lattice_angstrom": [[9.228, 5.328, 0.0], [-9.228, 5.328, 0.0], [0.0, 0.0, 46.953]], "sites_fractional": [["Si", 0.0005, 0.5009, 0.5829], ["Si", 0.1681, 0.8287, 0.5829], ["Si", 0.9997, 0.003, 0.5843], ["Si", 0.1692, 0.3348, 0.5829], ["Si", 0.3379, 0.6677, 0.5819], ["Si", 0.3319, 0.1575, 0.5855], ["Si", 0.4981, 0.4981, 0.583], ["Si", 0.6676, 0.8331, 0.5826], ["Si", 0.5009, 0.9978, 0.5838], ["Si", 0.667, 0.3338, 0.5857], ["Si", 0.8331, 0.6665, 0.5859], ["Si", 0.8367, 0.166, 0.583], ["C", 0.1685, 0.6645, 0.5695], ["C", 0.3345, 0.9962, 0.5702], ["C", 0.1694, 0.1669, 0.5712], ["C", 0.3336, 0.4993, 0.5694], ["C", 0.502, 0.8345, 0.5694], ["C", 0.498, 0.3293, 0.5717], ["C", 0.667, 0.665, 0.5707], ["C", 0.8341, 0.9994, 0.5696], ["C", 0.668, 0.1665, 0.5716], ["C", 0.833, 0.5001, 0.571], ["C", 0.0012, 0.8341, 0.5719], ["C", 0.0018, 0.3339, 0.5702], ["Si", 0.1669, 0.6663, 0.5297], ["Si", 0.3336, 0.9994, 0.5301], ["Si", 0.1676, 0.1667, 0.5305], ["Si", 0.3331, 0.4995, 0.5296], ["Si", 0.5003, 0.8339, 0.5296], ["Si", 0.4994, 0.3322, 0.5308], ["Si", 0.667, 0.6661, 0.5303], ["Si", 0.8334, 0.9998, 0.5299], ["Si", 0.6667, 0.1666, 0.5306], ["Si", 0.8327, 0.5, 0.5306], ["Si", 0.9998, 0.8334, 0.5308], ["Si", 0.0003, 0.3335, 0.5299], ["C", 0.1667, 0.5, 0.5167], ["C", 0.3333, 0.8333, 0.5167], ["C", 0.1667, 1.0, 0.5167], ["C", 0.3333, 0.3333, 0.5167], ["C", 0.5, 0.6667, 0.5167], ["C", 0.5, 0.1667, 0.5167], ["C", 0.6667, 0.5, 0.5167], ["C", 0.8333, 0.8333, 0.5167], ["C", 0.6667, 1.0, 0.5167], ["C", 0.8333, 0.3333, 0.5167], ["C", 0.0, 0.6667, 0.5167], ["C", 0.0, 0.1667, 0.5167], ["Si", 0.1667, 0.5, 0.4764], ["Si", 0.3333, 0.8333, 0.4764], ["Si", 0.1667, 1.0, 0.4764], ["Si", 0.3333, 0.3333, 0.4764], ["Si", 0.5, 0.6667, 0.4764], ["Si", 0.5, 0.1667, 0.4764], ["Si", 0.6667, 0.5, 0.4764], ["Si", 0.8333, 0.8333, 0.4764], ["Si", 0.6667, 1.0, 0.4764], ["Si", 0.8333, 0.3333, 0.4764], ["Si", 0.0, 0.6667, 0.4764], ["Si", 0.0, 0.1667, 0.4764], ["C", 0.1667, 0.6667, 0.463], ["C", 0.3333, 0.0, 0.463], ["C", 0.1667, 0.1667, 0.463], ["C", 0.3333, 0.5, 0.463], ["C", 0.5, 0.8333, 0.463], ["C", 0.5, 0.3333, 0.463], ["C", 0.6667, 0.6667, 0.463], ["C", 0.8333, 0.0, 0.463], ["C", 0.6667, 0.1667, 0.463], ["C", 0.8333, 0.5, 0.463], ["C", 0.0, 0.8333, 0.463], ["C", 0.0, 0.3333, 0.463], ["Si", 0.1667, 0.6667, 0.4228], ["Si", 0.3333, 0.0, 0.4228], ["Si", 0.1667, 0.1667, 0.4228], ["Si", 0.3333, 0.5, 0.4228], ["Si", 0.5, 0.8333, 0.4228], ["Si", 0.5, 0.3333, 0.4228], ["Si", 0.6667, 0.6667, 0.4228], ["Si", 0.8333, 0.0, 0.4228], ["Si", 0.6667, 0.1667, 0.4228], ["Si", 0.8333, 0.5, 0.4228], ["Si", 0.0, 0.8333, 0.4228], ["Si", 0.0, 0.3333, 0.4228], ["C", 1.0, 0.5, 0.4095], ["C", 0.1667, 0.8333, 0.4095], ["C", 0.0, 0.0, 0.4095], ["C", 0.1667, 0.3333, 0.4095], ["C", 0.3333, 0.6667, 0.4095], ["C", 0.3333, 0.1667, 0.4095], ["C", 0.5, 0.5, 0.4095], ["C", 0.6667, 0.8333, 0.4095], ["C", 0.5, 1.0, 0.4095], ["C", 0.6667, 0.3333, 0.4095], ["C", 0.8333, 0.6667, 0.4095], ["C", 0.8333, 0.1667, 0.4095], ["Si", 1.0, 0.5, 0.3692], ["Si", 0.1667, 0.8333, 0.3692], ["Si", 0.0, 0.0, 0.3692], ["Si", 0.1667, 0.3333, 0.3692], ["Si", 0.3333, 0.6667, 0.3692], ["Si", 0.3333, 0.1667, 0.3692], ["Si", 0.5, 0.5, 0.3692], ["Si", 0.6667, 0.8333, 0.3692], ["Si", 0.5, 1.0, 0.3692], ["Si", 0.6667, 0.3333, 0.3692], ["Si", 0.8333, 0.6667, 0.3692], ["Si", 0.8333, 0.1667, 0.3692], ["C", 0.1667, 0.6667, 0.3557], ["C", 0.3333, 0.0, 0.3557], ["C", 0.1667, 0.1667, 0.3557], ["C", 0.3333, 0.5, 0.3557], ["C", 0.5, 0.8333, 0.3557], ["C", 0.5, 0.3333, 0.3557], ["C", 0.6667, 0.6667, 0.3557], ["C", 0.8333, 0.0, 0.3557], ["C", 0.6667, 0.1667, 0.3557], ["C", 0.8333, 0.5, 0.3557], ["C", 0.0, 0.8333, 0.3557], ["C", 0.0, 0.3333, 0.3557], ["H", 0.1667, 0.6667, 0.3329], ["H", 0.3333, 0.0, 0.3329], ["H", 0.1667, 0.1667, 0.3329], ["H", 0.3333, 0.5, 0.3329], ["H", 0.5, 0.8333, 0.3329], ["H", 0.5, 0.3333, 0.3329], ["H", 0.6667, 0.6667, 0.3329], ["H", 0.8333, 0.0, 0.3329], ["H", 0.6667, 0.1667, 0.3329], ["H", 0.8333, 0.5, 0.3329], ["H", 0.0, 0.8333, 0.3329], ["H", 0.0, 0.3333, 0.3329], ["Si", 0.9948, 0.5014, 0.9989], ["Si", 0.1675, 0.8343, 0.0002], ["Si", 0.9962, 0.996, 0.0005], ["Si", 0.168, 0.333, 0.9971], ["Si", 0.3275, 0.6652, 1.0], ["Si", 0.3288, 0.1659, 0.0016], ["Si", 0.5018, 0.4983, 0.999], ["Si", 0.6646, 0.8335, 0.0004], ["Si", 0.4994, 0.0021, 0.0011], ["Si", 0.6647, 0.3328, 0.0018], ["Si", 0.8343, 0.6701, 0.0007], ["Si", 0.8347, 0.1691, 0.9981], ["C", 0.1637, 0.6662, 0.0133], ["C", 0.3328, 0.0009, 0.0139], ["C", 0.1629, 0.1659, 0.0129], ["C", 0.3334, 0.5003, 0.0119], ["C", 0.497, 0.833, 0.0125], ["C", 0.4973, 0.3314, 0.014], ["C", 0.666, 0.668, 0.0133], ["C", 0.831, 0.0005, 0.013], ["C", 0.6675, 0.1668, 0.0135], ["C", 0.8298, 0.5009, 0.0135], ["C", 0.0016, 0.8334, 0.0139], ["C", 0.0014, 0.3354, 0.0118], ["Si", 0.1658, 0.666, 0.0535], ["Si", 0.3332, 0.0001, 0.0539], ["Si", 0.1656, 0.1667, 0.0534], ["Si", 0.3328, 0.4998, 0.0528], ["Si", 0.4995, 0.8331, 0.0535], ["Si", 0.4994, 0.3331, 0.0539], ["Si", 0.6665, 0.6669, 0.0535], ["Si", 0.8329, 0.0003, 0.0533], ["Si", 0.6672, 0.1666, 0.0536], ["Si", 0.8327, 0.5001, 0.0537], ["Si", 0.0005, 0.8331, 0.0538], ["Si", 0.0007, 0.3337, 0.0526], ["C", 0.1667, 0.5, 0.0669], ["C", 0.3333, 0.8333, 0.0669], ["C", 0.1667, 1.0, 0.0669], ["C", 0.3333, 0.3333, 0.0669], ["C", 0.5, 0.6667, 0.0669], ["C", 0.5, 0.1667, 0.0669], ["C", 0.6667, 0.5, 0.0669], ["C", 0.8333, 0.8333, 0.0669], ["C", 0.6667, 1.0, 0.0669], ["C", 0.8333, 0.3333, 0.0669], ["C", 0.0, 0.6667, 0.0669], ["C", 0.0, 0.1667, 0.0669], ["Si", 0.1667, 0.5, 0.1073], ["Si", 0.3333, 0.8333, 0.1073], ["Si", 0.1667, 1.0, 0.1073], ["Si", 0.3333, 0.3333, 0.1073], ["Si", 0.5, 0.6667, 0.1073], ["Si", 0.5, 0.1667, 0.1073], ["Si", 0.6667, 0.5, 0.1073], ["Si", 0.8333, 0.8333, 0.1073], ["Si", 0.6667, 1.0, 0.1073], ["Si", 0.8333, 0.3333, 0.1073], ["Si", 0.0, 0.6667, 0.1073], ["Si", 0.0, 0.1667, 0.1073], ["C", 0.1667, 0.6667, 0.1207], ["C", 0.3333, 0.0, 0.1207], ["C", 0.1667, 0.1667, 0.1207], ["C", 0.3333, 0.5, 0.1207], ["C", 0.5, 0.8333, 0.1207], ["C", 0.5, 0.3333, 0.1207], ["C", 0.6667, 0.6667, 0.1207], ["C", 0.8333, 0.0, 0.1207], ["C", 0.6667, 0.1667, 0.1207], ["C", 0.8333, 0.5, 0.1207], ["C", 0.0, 0.8333, 0.1207], ["C", 0.0, 0.3333, 0.1207], ["Si", 0.1667, 0.6667, 0.1609], ["Si", 0.3333, 0.0, 0.1609], ["Si", 0.1667, 0.1667, 0.1609], ["Si", 0.3333, 0.5, 0.1609], ["Si", 0.5, 0.8333, 0.1609], ["Si", 0.5, 0.3333, 0.1609], ["Si", 0.6667, 0.6667, 0.1609], ["Si", 0.8333, 0.0, 0.1609], ["Si", 0.6667, 0.1667, 0.1609], ["Si", 0.8333, 0.5, 0.1609], ["Si", 0.0, 0.8333, 0.1609], ["Si", 0.0, 0.3333, 0.1609], ["C", 1.0, 0.5, 0.1742], ["C", 0.1667, 0.8333, 0.1742], ["C", 0.0, 0.0, 0.1742], ["C", 0.1667, 0.3333, 0.1742], ["C", 0.3333, 0.6667, 0.1742], ["C", 0.3333, 0.1667, 0.1742], ["C", 0.5, 0.5, 0.1742], ["C", 0.6667, 0.8333, 0.1742], ["C", 0.5, 1.0, 0.1742], ["C", 0.6667, 0.3333, 0.1742], ["C", 0.8333, 0.6667, 0.1742], ["C", 0.8333, 0.1667, 0.1742], ["Si", 1.0, 0.5, 0.2145], ["Si", 0.1667, 0.8333, 0.2145], ["Si", 0.0, 0.0, 0.2145], ["Si", 0.1667, 0.3333, 0.2145], ["Si", 0.3333, 0.6667, 0.2145], ["Si", 0.3333, 0.1667, 0.2145], ["Si", 0.5, 0.5, 0.2145], ["Si", 0.6667, 0.8333, 0.2145], ["Si", 0.5, 1.0, 0.2145], ["Si", 0.6667, 0.3333, 0.2145], ["Si", 0.8333, 0.6667, 0.2145], ["Si", 0.8333, 0.1667, 0.2145], ["C", 0.1667, 0.6667, 0.2279], ["C", 0.3333, 0.0, 0.2279], ["C", 0.1667, 0.1667, 0.2279], ["C", 0.3333, 0.5, 0.2279], ["C", 0.5, 0.8333, 0.2279], ["C", 0.5, 0.3333, 0.2279], ["C", 0.6667, 0.6667, 0.2279], ["C", 0.8333, 0.0, 0.2279], ["C", 0.6667, 0.1667, 0.2279], ["C", 0.8333, 0.5, 0.2279], ["C", 0.0, 0.8333, 0.2279], ["C", 0.0, 0.3333, 0.2279], ["H", 0.1667, 0.6667, 0.2507], ["H", 0.3333, 0.0, 0.2507], ["H", 0.1667, 0.1667, 0.2507], ["H", 0.3333, 0.5, 0.2507], ["H", 0.5, 0.8333, 0.2507], ["H", 0.5, 0.3333, 0.2507], ["H", 0.6667, 0.6667, 0.2507], ["H", 0.8333, 0.0, 0.2507], ["H", 0.6667, 0.1667, 0.2507], ["H", 0.8333, 0.5, 0.2507], ["H", 0.0, 0.8333, 0.2507], ["H", 0.0, 0.3333, 0.2507], ["Sr", 0.9511, 0.4741, 0.782], ["Ti", 0.0156, 0.1982, 0.6408], ["O", 0.1991, 0.5486, 0.6598], ["O", 0.1779, 0.8129, 0.618], ["O", 0.6031, 0.5798, 0.8485], ["Sr", 0.6502, 0.4972, 0.6526], ["O", 0.5133, 0.4911, 0.9652], ["O", 0.1853, 0.8429, 0.9652], ["O", 0.174, 0.6773, 0.7982], ["Sr", 0.7116, 0.1994, 0.6547], ["O", 0.653, 0.3208, 0.9661], ["O", 0.379, 0.1005, 0.6752], ["O", 0.9291, 0.5434, 0.6729], ["Ti", 0.0918, 0.7353, 0.8884], ["Ti", 0.5421, 0.8456, 0.6448], ["O", 0.8296, 0.6696, 0.6205], ["O", 0.4992, 0.6703, 0.6645], ["O", 0.7176, 0.0494, 0.8699], ["O", 0.7163, 0.1866, 0.768], ["O", 0.8789, 0.5597, 0.7371], ["O", 0.9042, 0.6659, 0.8814], ["O", 0.4948, 0.9868, 0.6199], ["O", 0.6641, 0.335, 0.6202], ["Sr", 0.1093, 0.8612, 0.8119], ["O", 0.4214, 0.8425, 0.9151], ["O", 0.1767, 0.3276, 0.9623], ["O", 0.9801, 0.5097, 0.965], ["O", 0.0105, 0.5147, 0.6178], ["Ti", 0.8727, 0.1865, 0.7526], ["Sr", 0.7875, 0.5074, 0.9309], ["Ti", 0.4804, 0.5492, 0.8212], ["Ti", 0.8091, 0.8225, 0.9441], ["O", 0.4962, 0.0128, 0.965], ["Sr", 0.4504, 0.5991, 0.9322], ["O", 0.185, 0.6461, 0.7129], ["Ti", 0.2799, 0.199, 0.6815], ["O", 0.9142, 0.8167, 0.7659], ["O", 0.6634, 0.8399, 0.6171], ["Sr", 0.1788, 0.4199, 0.7031], ["O", 0.452, 0.8652, 0.8274], ["Sr", 0.6763, 0.0757, 0.8155], ["O", 0.1861, 0.9053, 0.9058], ["Sr", 0.1077, 0.0785, 0.7524], ["O", 0.5938, 0.6674, 0.7921], ["O", 0.3116, 0.5446, 0.834], ["Sr", 0.7459, 0.4476, 0.8512], ["O", 0.3575, 0.6713, 0.6168], ["Sr", 0.4238, 0.0055, 0.8734], ["O", 0.5454, 0.2006, 0.832], ["Sr", 0.4958, 0.1562, 0.7363], ["Ti", 0.2857, 0.7042, 0.828], ["O", 0.0101, 0.2294, 0.78], ["O", 0.4329, 0.9218, 0.7221], ["O", 0.3888, 0.3607, 0.8093], ["O", 0.1468, 0.8232, 0.6675], ["Sr", 0.0193, 0.3678, 0.9337], ["Ti", 0.8779, 0.4451, 0.7072], ["Ti", 0.4899, 0.1722, 0.95], ["Ti", 0.2667, 0.776, 0.9387], ["O", 0.387, 0.8577, 0.6654], ["O", 0.1192, 0.8749, 0.7227], ["Sr", 0.1267, 0.274, 0.8303], ["Ti", 0.3538, 0.5275, 0.6423], ["O", 0.8406, 0.687, 0.9658], ["O", 0.1721, 0.344, 0.619], ["O", 0.8568, 0.174, 0.618], ["O", 0.8078, 0.7494, 0.7039], ["O", 0.9818, 0.9761, 0.9661], ["O", 0.2869, 0.232, 0.7192], ["Ti", 0.8718, 0.2362, 0.8715], ["O", 0.1288, 0.6289, 0.9145], ["O", 0.3281, 0.1612, 0.9657], ["O", 0.8913, 0.3116, 0.8352], ["O", 0.6943, 0.6821, 0.9179], ["O", 0.8766, 0.8737, 0.8223], ["O", 0.0426, 0.2506, 0.8815], ["Ti", 0.3848, 0.1854, 0.8146], ["O", 0.662, 0.8323, 0.9641], ["Ti", 0.319, 0.9641, 0.6437], ["O", 0.8331, 0.1716, 0.9636], ["Sr", 0.9342, 0.8567, 0.6567], ["O", 0.8418, 0.5991, 0.8076], ["O", 0.9671, 0.2725, 0.6691], ["Ti", 0.9287, 0.7493, 0.7297], ["O", 0.0946, 0.114, 0.6701], ["O", 0.8767, 0.9613, 0.9162], ["O", 0.848, 0.0288, 0.7358], ["O", 0.9576, 0.3537, 0.7294], ["Sr", 0.7834, 0.8215, 0.8731], ["Sr", 0.6271, 0.8465, 0.7122], ["O", 0.3513, 0.3855, 0.6686], ["Ti", 0.7904, 0.731, 0.7975], ["O", 0.3213, 0.1169, 0.6199], ["Sr", 0.6775, 0.0262, 0.927], ["O", 0.6818, 0.9639, 0.6679], ["O", 0.1931, 0.7639, 0.8545], ["O", 0.3141, 0.0815, 0.7821], ["O", 0.9964, 0.0248, 0.6188], ["O", 0.5041, 0.183, 0.9133], ["O", 0.8268, 0.3366, 0.8964], ["Sr", 0.1361, 0.1057, 0.9287], ["O", 0.4809, 0.4978, 0.6179], ["Ti", 0.0948, 0.6304, 0.6482], ["Ti", 0.2626, 0.8262, 0.703], ["O", 0.2367, 0.0919, 0.8384], ["O", 0.6951, 0.3208, 0.701], ["O", 0.3189, 0.673, 0.9642]]}, "definitions": "The barrier for holes is the channel's valence edge less the insulator's, and that for electrons is the insulator's conduction edge less the channel's. By our own rule, the glass's valence edge passes over one filled level for every 20 anions, which in oxides usually puts it 0.2 to 0.7 eV under the highest, and with nitrogen can put it further. Its conduction edge passes over up to as many empty levels that are spread over fewer than ten atoms.", "run_times": ["r²SCAN and HSE06 on the channel's crystal (8 atoms): 8 s on 16 vCPUs (Intel Xeon).", "melt, quench and vibrations of the glass with PET-MAD, 6 runs (105 atoms): 3,037 to 3,179 s each on 4 vCPUs (AMD EPYC).", "r²SCAN relaxation of the glass in the DFT code, 6 runs (105 atoms): 158 to 1,038 s each on 16 vCPUs (AMD EPYC, Intel Xeon).", "levels of the glass in the DFT code, once with HSE06 and twice with dielectric-dependent PBE0, 6 runs (105 atoms): 430 to 1,844 s each on 16 vCPUs (AMD EPYC, Intel Xeon).", "melt and quench of the insulator on the channel with PET-MAD, 10 runs (275 atoms): 987 to 1,497 s each on 16 vCPUs (AMD EPYC).", "r²SCAN relaxation of the stack in the DFT code, 10 runs (371 atoms): 227 to 561 s each on 16 vCPUs (AMD EPYC, Intel Xeon)."]}